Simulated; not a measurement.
{"formula": "Sc10As3P3", "space_group": "P-62m", "property": "Bader charges", "method": {"name": "r²SCAN, with Bader's analysis of the density", "program": "our DFT code", "known_error": "In our tests on over 100 crystals, our DFT code's and VASP's mean charges of an element differed by 0.01 e in the median, and by about 0.3 e at most, in perchlorates, where our DFT code's match a calculation with all the electrons."}, "notes": ["Sites are numbered by element in the order of the structure's list, and are given only where an element's atoms differ by 0.05 e or more.", "A Bader charge is not an oxidation state: in a salt it's usually smaller, and in an alloy it also counts how the atoms share the space.", "Our own script averages the atoms' charges, and gives any maximum of the density on a bond between two like atoms of a non-metal or metalloid to those atoms.", "Electrons between the atoms, as in an electride, count as an atom's unless the density has a maximum there."], "caution": "The crystal's structure or ground state is in some doubt; see the notes after the results.", "values": {"mean_charges_e": {"Sc": 1.33, "As": -2.09, "P": -2.16}, "charges_of_unlike_sites_e": {"Sc1": 1.33, "Sc2": 1.36, "Sc3": 1.31}, "mean_basin_volumes_Å3": {"Sc": 12.6, "As": 28.4, "P": 27.4}, "electrons_outside_the_atoms_per_formula_unit": 0.56}, "structure": {"cell": {"a": 7.829, "c": 5.628}, "sites": [["Sc", "3f", 0.2504, 0, 0], ["Sc", "3g", 0.7493, 0, 0.5], ["Sc", "4h", "1/3", "2/3", 0.2545], ["As", "3f", 0.614, 0, 0], ["P", "3g", 0.3823, 0, 0.5]], "relaxed_in": "r²SCAN", "starting_structure": "a calculated one from the Alexandria database"}, "ground_state": {"method": "r²SCAN", "program": "our DFT code", "energy_above_hull_meV_per_atom": 22, "magnetic_order": "antiferromagnetic", "kind_of_order_is_decided_in_this_method": false}, "notes_on_the_results": {"notes": ["The density has maxima away from the nuclei, whose 0.56 electrons per formula unit belong to no atom.", "The remaining notes are on the crystal's structure and ground state.", "The magnetic order is undecided, since the lowest states are too close to rank with confidence. DFT often gives a metal weak moments that the real one lacks, so this one's may not be real."]}, "run_times": {"this_property": ["Our DFT code, r²SCAN single point with Bader charges (16 atoms, 441 k-points, spin-polarised): 86 s on 16 vCPUs (AMD EPYC)."]}}